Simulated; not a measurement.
{"material": "Au₃Cu on ZnSe(001)", "family": "metallic compounds on III–V and II–VI semiconductors", "design": {"semiconductor": "ZnSe", "face": "(001)", "contact": "Au3Cu"}, "name": "Au₃Cu on ZnSe(001)", "semiconductor": "ZnSe", "semiconductor_face": "(001)", "contact": "Au3Cu", "contact_structure": "relaxed from COD 1510492", "contact_space_group": "Pm-3m", "spin": "none, so any magnetic order is left out", "terminating_element": null, "segregated_element": null, "method": "Periodic cells of alternating semiconductor and contact, each with two interfaces and its own orientation of the contact, which takes the strain. The learned potential PET-MAD chose each cell's endings and arrangement. Our DFT code then relaxed all but the semiconductor's middle in r²SCAN (PAW, 480 eV). A barrier joins r²SCAN's Fermi level to the bulk's HSE06 band edges through the electrostatic potential in that middle, with spin–orbit coupling in the valence edge. It and the interface energy are means of the cell's two interfaces. The interface energy is against the bulk semiconductor and the strained contact, whose strain energy is the learned potential's, at the chemical potentials given, which are in the middle of any range that is left free, and against the pure element for any added atoms. That with no reservoir has each cell at the potentials that favour it least, of those that the two crystals allow. A relaxation has settled once its forces are under 0.12 eV/Å and the next step promises under 0.03 eV, or once they are under 0.35 eV/Å and two steps have gained under 0.03 eV.", "check_against_measurements": {"summary": "This method failed its comparison with measurements on such contacts. Against 47 published barriers of cleanly laid contacts on III–V crystals, nearly all pure metals and two on an antimony-covered face, it was 0.30 eV off (root mean square), and 0.19 eV too low on average. The difference between two contacts on one crystal was 0.22 eV off, which is worse than the 0.17 eV of predicting none, though the difference between two semiconductors under one metal did beat that. These compounds, the ordered alloys and interface energies are unchecked. So these values are this method's, and aren't known to be a real contact's.", "properties": {}}, "notes": ["every interface is clean and at 0 K; the search lets the outer 3 to 4 Å of each crystal mix, which for a reactive metal can take up most or all of the contact, as that may be only 11 Å thick", "the search is short and can miss the lowest arrangement, and the barriers have no image lowering or band bending", "the k-mesh is shifted to leave out the zone's centre, so states at a band's very edge aren't sampled; a negative barrier means that the Fermi level lies in the band, and its size is rough", "VASP supplied the band edges' small steps from the k-mesh to the true extrema, and the spin–orbit shift", "the comparison with measurements above has no II–VI crystal; in a separate one, electron barriers on ZnS, ZnTe and CdTe were nearly 0.4 eV too low"], "electron_barrier_eV": 1.18, "hole_barrier_eV": 1.11, "hse06_band_gap_eV": 2.29, "interface_energy_J_per_m2": 0.84, "interface_energy_with_no_reservoir_J_per_m2": 1.05, "values_are": "means over the cells", "cells_without_a_result": 0, "barrier_standard_error_eV": 0.08, "barrier_standard_error_is": "from the 0.14 eV by which such a contact's cells usually scatter", "chemical_potentials_against_the_elements_eV": {"Zn": -0.85, "Se": -0.85, "Au": -0.01, "Cu": -0.05}, "cells": [{"contact_face": "(100)", "contact_strains_percent": [-0.1, -0.1], "area_angstrom2": 64.2, "formula": "Au44Cu14Se32Zn34", "electron_barrier_eV": 1.07, "hole_barrier_eV": 1.22, "interface_energy_J_per_m2": 0.7, "k_mesh": [4, 4, 1], "largest_force_eV_per_angstrom": 0.033, "relaxation_settled": true, "thickest_mixed_layer_angstrom": 0.0, "contact_atoms": 58, "contact_atoms_over_3.6_angstrom_from_the_semiconductors": 40, "structure_from_the_learned_potential": {"lattice_angstrom": [[8.015, 0.0, 0.0], [0.0, 8.015, 0.0], [-0.001, -3.997, 38.455]], "species": ["Cu", "Cu", "Cu", "Cu", "Au", "Au", "Au", "Au", "Au", "Au", "Au", "Au", "Au", "Au", "Au", "Au", "Zn", "Zn", "Zn", "Cu", "Se", "Se", "Se", "Se", "Zn", "Zn", "Zn", "Zn", "Se", "Se", "Se", "Se", "Zn", "Zn", "Zn", "Zn", "Se", "Se", "Se", "Se", "Zn", "Zn", "Zn", "Zn", "Se", "Se", "Se", "Se", "Zn", "Zn", "Zn", "Zn", "Se", "Se", "Se", "Se", "Zn", "Zn", "Zn", "Zn", "Se", "Se", "Se", "Se", "Zn", "Zn", "Zn", "Zn", "Se", "Se", "Se", "Se", "Zn", "Zn", "Zn", "Zn", "Se", "Se", "Se", "Se", "Cu", "Zn", "Zn", "Zn", "Au", "Au", "Au", "Au", "Au", "Au", "Au", "Au", "Au", "Au", "Au", "Au", "Cu", "Cu", "Cu", "Cu", "Au", "Au", "Au", "Au", "Au", "Au", "Au", "Au", "Cu", "Au", "Cu", "Au", "Cu", "Au", "Cu", "Au", "Au", "Au", "Au", "Au", "Au", "Au", "Au", "Au"], "cartesian_positions_angstrom": [[6.027, 2.009, -16.753], [1.985, 6.009, -16.753], [1.999, 2.012, -16.722], [6.009, 5.999, -16.722], [4.005, 8.014, -16.545], [4.004, 4.004, -16.539], [-0.003, 8.012, -16.533], [-0.002, 4.008, -16.518], [3.459, 6.013, -14.572], [4.558, 1.996, -14.569], [7.497, 1.973, -14.543], [0.519, 6.037, -14.541], [2.01, 0.526, -14.513], [6.004, 7.481, -14.512], [6.014, 4.496, -14.491], [1.998, 3.511, -14.488], [4.012, 8.012, -12.82], [4.006, 4.008, -12.814], [0.001, 4.008, -12.768], [-0.002, 8.014, -12.789], [0.01, 1.965, -11.372], [8.011, 6.049, -11.371], [4.006, 6.011, -11.321], [4.015, 2.0, -11.322], [6.044, 2.001, -9.918], [1.975, 6.013, -9.917], [6.035, 6.013, -9.912], [1.986, 2.001, -9.912], [6.017, 4.006, -8.513], [2.001, 4.008, -8.513], [2.0, 8.014, -8.508], [6.016, 8.015, -8.508], [4.009, 4.008, -7.09], [4.009, 0.001, -7.086], [0.002, 4.008, -7.082], [0.001, 0.001, -7.079], [4.007, 6.01, -5.67], [4.007, 2.006, -5.669], [0.0, 6.011, -5.666], [-0.0, 2.005, -5.665], [6.011, 2.004, -4.25], [6.011, 6.011, -4.25], [2.004, 2.004, -4.25], [2.004, 6.011, -4.25], [6.011, 4.007, -2.834], [6.011, 8.014, -2.834], [2.004, 4.007, -2.834], [2.004, 8.014, -2.834], [0.0, 8.014, -1.417], [0.0, 4.007, -1.417], [4.007, 8.014, -1.417], [4.007, 4.007, -1.417], [0.0, 2.004, 0.0], [0.0, 6.011, 0.0], [4.007, 2.004, 0.0], [4.007, 6.011, 0.0], [2.004, 6.011, 1.417], [2.004, 2.004, 1.417], [6.011, 6.011, 1.417], [6.011, 2.004, 1.417], [2.004, 8.014, 2.834], [2.004, 4.007, 2.834], [6.011, 8.014, 2.834], [6.011, 4.007, 2.834], [4.007, 4.007, 4.25], [4.007, 8.014, 4.25], [0.0, 4.007, 4.25], [0.0, 0.0, 4.25], [4.007, 6.013, 5.677], [4.004, 2.001, 5.677], [-0.003, 6.011, 5.677], [-0.001, 2.003, 5.677], [6.008, 1.98, 7.079], [2.003, 6.034, 7.079], [6.008, 6.044, 7.085], [2.002, 1.973, 7.085], [6.004, 4.01, 8.487], [2.0, 4.003, 8.489], [2.041, 8.008, 8.541], [5.966, 0.006, 8.543], [4.001, -0.003, 9.957], [-0.004, -0.002, 9.935], [-0.008, 4.012, 9.983], [4.002, 4.008, 9.987], [0.492, 6.017, 11.654], [7.513, 1.999, 11.653], [4.533, 2.011, 11.675], [3.471, 6.003, 11.678], [5.977, 7.495, 11.706], [2.025, 0.519, 11.709], [2.002, 3.456, 11.732], [6.0, 4.56, 11.737], [-0.008, 0.004, 13.685], [4.003, 0.005, 13.698], [-0.004, 4.012, 13.703], [3.999, 4.011, 13.71], [6.013, 2.011, 13.889], [1.988, 6.022, 13.891], [1.994, 1.991, 13.92], [6.006, 6.034, 13.92], [6.007, -0.003, 15.78], [0.009, 6.018, 15.785], [6.006, 4.026, 15.78], [-0.02, 2.007, 15.784], [1.998, 0.014, 15.781], [3.987, 6.017, 15.787], [1.999, 3.999, 15.78], [4.017, 2.008, 15.787], [6.007, 6.02, 17.811], [-0.004, 0.006, 17.811], [6.006, 2.013, 17.812], [-0.005, 4.013, 17.81], [1.999, 6.019, 17.812], [4.003, 0.006, 17.812], [1.998, 2.011, 17.811], [4.003, 4.013, 17.811], [6.01, 0.023, 19.838], [-0.013, 6.018, 19.841], [6.009, 3.999, 19.837], [0.006, 2.01, 19.841], [1.999, -0.008, 19.839], [4.019, 6.018, 19.841], [2.0, 4.03, 19.835], [3.99, 2.01, 19.841]]}, "structure_relaxed_in_r2scan": {"lattice_angstrom": [[8.015, 0.0, 0.0], [0.0, 8.015, 0.0], [-0.003, -4.0, 38.369]], "species": ["Cu", "Cu", "Cu", "Cu", "Au", "Au", "Au", "Au", "Au", "Au", "Au", "Au", "Au", "Au", "Au", "Au", "Zn", "Zn", "Zn", "Cu", "Se", "Se", "Se", "Se", "Zn", "Zn", "Zn", "Zn", "Se", "Se", "Se", "Se", "Zn", "Zn", "Zn", "Zn", "Se", "Se", "Se", "Se", "Zn", "Zn", "Zn", "Zn", "Se", "Se", "Se", "Se", "Zn", "Zn", "Zn", "Zn", "Se", "Se", "Se", "Se", "Zn", "Zn", "Zn", "Zn", "Se", "Se", "Se", "Se", "Zn", "Zn", "Zn", "Zn", "Se", "Se", "Se", "Se", "Zn", "Zn", "Zn", "Zn", "Se", "Se", "Se", "Se", "Cu", "Zn", "Zn", "Zn", "Au", "Au", "Au", "Au", "Au", "Au", "Au", "Au", "Au", "Au", "Au", "Au", "Cu", "Cu", "Cu", "Cu", "Au", "Au", "Au", "Au", "Au", "Au", "Au", "Au", "Cu", "Au", "Cu", "Au", "Cu", "Au", "Cu", "Au", "Au", "Au", "Au", "Au", "Au", "Au", "Au", "Au"], "cartesian_positions_angstrom": [[6.023, 1.996, -16.614], [1.988, 6.02, -16.614], [1.994, 2.002, -16.591], [6.017, 6.015, -16.591], [4.005, 8.015, -16.616], [4.006, 4.008, -16.604], [-0.001, 8.015, -16.587], [-0.002, 4.008, -16.578], [3.955, 6.009, -14.655], [4.056, 2.007, -14.655], [7.968, 1.986, -14.604], [0.043, 6.03, -14.605], [2.012, 0.046, -14.553], [5.999, 7.97, -14.553], [6.013, 4.05, -14.526], [1.999, 3.967, -14.526], [4.006, 8.016, -12.798], [4.006, 4.008, -12.798], [-0.001, 4.008, -12.761], [-0.001, 8.015, -12.798], [-0.005, 1.963, -11.366], [8.02, 6.052, -11.366], [4.008, 6.012, -11.312], [4.007, 2.005, -11.311], [6.039, 2.001, -9.922], [1.977, 6.015, -9.921], [6.044, 6.016, -9.925], [1.971, 2.0, -9.925], [6.016, 4.008, -8.512], [1.998, 4.007, -8.511], [2.002, 8.014, -8.501], [6.013, 8.016, -8.501], [4.008, 4.007, -7.096], [4.007, 0.0, -7.086], [-0.0, 4.008, -7.087], [0.0, 0.0, -7.082], [4.007, 6.008, -5.671], [4.008, 2.007, -5.671], [0.001, 6.01, -5.667], [-0.0, 2.005, -5.668], [6.011, 2.004, -4.25], [6.011, 6.011, -4.25], [2.004, 2.004, -4.25], [2.004, 6.011, -4.25], [6.011, 4.007, -2.834], [6.011, 8.014, -2.834], [2.004, 4.007, -2.834], [2.004, 8.014, -2.834], [0.0, 8.014, -1.417], [0.0, 4.007, -1.417], [4.007, 8.014, -1.417], [4.007, 4.007, -1.417], [0.0, 2.004, 0.0], [0.0, 6.011, 0.0], [4.007, 2.004, 0.0], [4.007, 6.011, 0.0], [2.004, 6.011, 1.417], [2.004, 2.004, 1.417], [6.011, 6.011, 1.417], [6.011, 2.004, 1.417], [2.004, 8.014, 2.834], [2.004, 4.007, 2.834], [6.011, 8.014, 2.834], [6.011, 4.007, 2.834], [4.007, 4.007, 4.25], [4.007, 8.014, 4.25], [0.0, 4.007, 4.25], [0.0, 0.0, 4.25], [4.007, 6.013, 5.669], [4.005, 2.002, 5.669], [-0.001, 6.015, 5.674], [-0.002, 2.001, 5.674], [6.006, 1.975, 7.094], [2.005, 6.045, 7.094], [6.008, 6.04, 7.09], [2.004, 1.98, 7.09], [6.009, 4.01, 8.485], [2.001, 4.011, 8.485], [2.042, 8.023, 8.537], [5.967, -0.002, 8.537], [4.004, 0.005, 9.973], [-0.003, 0.006, 9.935], [-0.003, 4.012, 9.974], [4.004, 4.013, 9.974], [0.027, 6.021, 11.705], [7.98, 2.007, 11.706], [4.038, 2.02, 11.731], [3.969, 6.008, 11.732], [5.989, 7.988, 11.784], [2.018, 0.04, 11.783], [1.998, 3.976, 11.834], [6.009, 4.052, 11.834], [-0.004, 0.007, 13.76], [4.003, 0.008, 13.768], [-0.004, 4.015, 13.786], [4.003, 4.014, 13.798], [6.004, 2.003, 13.772], [2.003, 6.027, 13.772], [2.007, 1.998, 13.79], [5.999, 6.032, 13.79], [6.008, -0.007, 15.75], [0.013, 6.022, 15.793], [6.01, 4.031, 15.766], [-0.022, 2.009, 15.793], [1.997, 0.023, 15.75], [3.984, 6.024, 15.801], [1.995, 4.0, 15.766], [4.021, 2.006, 15.801], [6.008, 6.021, 17.776], [-0.004, 0.008, 17.776], [6.007, 2.011, 17.776], [-0.005, 4.016, 17.774], [1.998, 6.02, 17.776], [4.003, 0.008, 17.779], [1.997, 2.011, 17.776], [4.003, 4.015, 17.776], [6.01, 0.026, 19.759], [-0.019, 6.021, 19.801], [6.012, 3.998, 19.752], [0.01, 2.01, 19.801], [1.996, -0.009, 19.759], [4.018, 6.023, 19.786], [1.994, 4.034, 19.752], [3.987, 2.008, 19.786]]}}, {"contact_face": "(100)", "contact_strains_percent": [-0.1, -0.1], "area_angstrom2": 80.3, "formula": "Au55Cu17Se35Zn37", "electron_barrier_eV": 1.22, "hole_barrier_eV": 1.07, "interface_energy_J_per_m2": 0.92, "rough_electron_barriers_at_the_semiconductors_upper_and_lower_faces_from_the_field_in_its_middle_eV": [1.14, 1.31], "k_mesh": [4, 4, 1], "largest_force_eV_per_angstrom": 0.042, "relaxation_settled": true, "thickest_mixed_layer_angstrom": 0.0, "contact_atoms": 72, "contact_atoms_over_3.6_angstrom_from_the_semiconductors": 50, "structure_from_the_learned_potential": {"lattice_angstrom": [[4.007, 8.015, 0.0], [-8.015, 4.007, 0.0], [5.104, 1.755, 35.759]], "species": ["Cu", "Cu", "Au", "Cu", "Cu", "Cu", "Au", "Au", "Au", "Au", "Au", "Au", "Au", "Au", "Au", "Au", "Au", "Au", "Au", "Au", "Zn", "Zn", "Zn", "Zn", "Se", "Se", "Se", "Se", "Se", "Zn", "Zn", "Zn", "Zn", "Zn", "Se", "Se", "Se", "Se", "Se", "Zn", "Zn", "Zn", "Zn", "Zn", "Se", "Se", "Se", "Se", "Se", "Zn", "Zn", "Zn", "Zn", "Zn", "Se", "Se", "Se", "Se", "Se", "Zn", "Zn", "Zn", "Zn", "Zn", "Se", "Se", "Se", "Se", "Se", "Zn", "Zn", "Zn", "Zn", "Zn", "Se", "Se", "Se", "Se", "Se", "Zn", "Zn", "Zn", "Zn", "Zn", "Se", "Se", "Se", "Se", "Se", "Zn", "Zn", "Cu", "Zn", "Cu", "Au", "Au", "Au", "Au", "Au", "Au", "Au", "Au", "Au", "Au", "Au", "Au", "Au", "Au", "Cu", "Cu", "Cu", "Cu", "Cu", "Au", "Au", "Au", "Au", "Au", "Au", "Au", "Au", "Au", "Au", "Au", "Cu", "Au", "Cu", "Au", "Cu", "Au", "Cu", "Au", "Cu", "Au", "Au", "Au", "Au", "Au", "Au", "Au", "Au", "Au", "Au", "Au"], "cartesian_positions_angstrom": [[-0.318, 3.808, -13.833], [2.904, 6.242, -13.815], [0.12, 6.72, -13.856], [0.498, 9.468, -13.763], [-5.915, 4.62, -13.798], [-2.699, 7.077, -13.808], [-0.736, 0.976, -13.822], [-3.165, 4.268, -13.834], [-2.346, 9.844, -13.823], [-5.399, 7.416, -13.804], [-1.466, 5.443, -11.938], [1.253, 4.991, -11.92], [-1.893, 2.632, -11.836], [0.9, 2.184, -11.896], [-4.689, 3.056, -11.826], [1.653, 7.857, -11.76], [-1.124, 8.262, -11.792], [-3.566, 11.456, -11.714], [-4.222, 5.885, -11.632], [-3.963, 8.713, -11.626], [-2.183, 9.983, -9.964], [2.413, 6.063, -9.854], [-2.416, 6.076, -9.663], [-5.863, 5.995, -9.678], [-2.017, 3.924, -8.67], [2.04, 8.106, -8.638], [2.002, 4.05, -8.426], [-6.002, 3.935, -8.431], [-2.021, 8.084, -8.402], [0.133, 7.978, -7.124], [-0.135, 4.041, -7.124], [-3.89, 3.948, -7.112], [3.927, 8.047, -7.099], [-4.032, 8.023, -6.963], [0.015, 9.984, -5.676], [-4.003, 5.965, -5.669], [-4.015, 10.058, -5.647], [-0.008, 2.031, -5.685], [-0.004, 6.01, -5.674], [2.004, 6.011, -4.25], [-2.004, 2.004, -4.25], [-2.004, 6.011, -4.25], [-2.004, 10.018, -4.25], [-6.011, 6.011, -4.25], [2.004, 8.014, -2.834], [-2.004, 4.007, -2.834], [-2.004, 8.014, -2.834], [-6.011, 4.007, -2.834], [-6.011, 8.014, -2.834], [-4.007, 8.014, -1.417], [0.0, 0.0, -1.417], [0.0, 4.007, -1.417], [0.0, 8.014, -1.417], [-4.007, 4.007, -1.417], [-4.007, 10.018, 0.0], [0.0, 2.004, 0.0], [0.0, 6.011, 0.0], [0.0, 10.018, 0.0], [-4.007, 6.011, 0.0], [-2.004, 6.011, 1.417], [-2.004, 10.018, 1.417], [-6.011, 6.011, 1.417], [2.004, 6.011, 1.417], [-2.004, 2.004, 1.417], [-2.004, 8.014, 2.834], [-6.011, 4.007, 2.834], [-6.011, 8.014, 2.834], [2.004, 8.014, 2.834], [-2.004, 4.007, 2.834], [0.0, 4.007, 4.25], [0.0, 8.014, 4.25], [-4.007, 4.007, 4.25], [-4.007, 8.014, 4.25], [0.0, 0.0, 4.25], [0.046, 6.009, 5.686], [-0.049, 10.006, 5.664], [-3.961, 6.022, 5.666], [-4.062, 10.019, 5.686], [-0.003, 2.002, 5.668], [-5.979, 6.07, 7.028], [-2.04, 1.941, 7.031], [-2.073, 9.946, 7.077], [-1.938, 6.088, 7.084], [1.998, 6.014, 7.197], [-5.976, 4.014, 8.4], [-2.045, 3.997, 8.4], [-5.921, 7.953, 8.597], [-2.002, 8.019, 8.583], [1.893, 8.075, 8.605], [0.032, 0.311, 9.717], [-0.047, 3.678, 9.723], [-3.884, 7.351, 9.896], [-4.008, 3.979, 9.925], [-0.152, 8.743, 9.93], [-5.176, 5.664, 11.65], [-2.826, 2.316, 11.668], [0.008, 1.989, 11.681], [-1.58, 10.784, 11.726], [-2.426, 5.194, 11.744], [-2.015, 7.988, 11.774], [-4.366, 11.176, 11.962], [0.85, 7.543, 11.964], [0.358, 4.824, 11.966], [-4.866, 8.45, 11.976], [-6.709, 4.463, 13.787], [-1.292, 3.508, 13.796], [-0.434, 9.2, 13.848], [-3.587, 6.786, 13.851], [-4.007, 3.989, 13.803], [-0.849, 6.411, 13.838], [-1.597, 0.799, 13.846], [-3.164, 9.593, 13.839], [1.593, 3.174, 13.854], [2.002, 5.997, 13.959], [-4.382, 11.221, 15.861], [0.79, 7.599, 15.912], [-2.824, 2.373, 15.863], [-1.606, 10.811, 15.849], [-5.196, 5.602, 15.868], [0.001, 1.982, 15.816], [0.372, 4.774, 15.864], [-2.404, 5.18, 15.844], [-2.006, 7.998, 15.898], [-4.8, 8.397, 15.912], [2.403, 8.808, 17.882], [2.006, 5.996, 17.898], [-4.011, 3.989, 17.881], [-0.42, 9.216, 17.912], [-6.423, 7.196, 17.875], [-6.815, 4.393, 17.879], [-0.808, 6.391, 17.9], [-1.214, 3.58, 17.875], [-3.202, 9.612, 17.911], [-3.588, 6.787, 17.902], [-4.407, 11.206, 19.925], [0.799, 7.595, 19.899], [-2.812, 2.397, 19.909], [-1.609, 10.798, 19.946], [-5.214, 5.596, 19.875], [-0.008, 1.996, 19.896], [0.393, 4.779, 19.912], [-2.402, 5.195, 19.919], [-2.009, 8.001, 19.963], [-4.818, 8.396, 19.92]]}, "structure_relaxed_in_r2scan": {"lattice_angstrom": [[4.007, 8.015, 0.0], [-8.015, 4.007, 0.0], [5.103, 1.726, 35.812]], "species": ["Cu", "Cu", "Au", "Cu", "Cu", "Cu", "Au", "Au", "Au", "Au", "Au", "Au", "Au", "Au", "Au", "Au", "Au", "Au", "Au", "Au", "Zn", "Zn", "Zn", "Zn", "Se", "Se", "Se", "Se", "Se", "Zn", "Zn", "Zn", "Zn", "Zn", "Se", "Se", "Se", "Se", "Se", "Zn", "Zn", "Zn", "Zn", "Zn", "Se", "Se", "Se", "Se", "Se", "Zn", "Zn", "Zn", "Zn", "Zn", "Se", "Se", "Se", "Se", "Se", "Zn", "Zn", "Zn", "Zn", "Zn", "Se", "Se", "Se", "Se", "Se", "Zn", "Zn", "Zn", "Zn", "Zn", "Se", "Se", "Se", "Se", "Se", "Zn", "Zn", "Zn", "Zn", "Zn", "Se", "Se", "Se", "Se", "Se", "Zn", "Zn", "Cu", "Zn", "Cu", "Au", "Au", "Au", "Au", "Au", "Au", "Au", "Au", "Au", "Au", "Au", "Au", "Au", "Au", "Cu", "Cu", "Cu", "Cu", "Cu", "Au", "Au", "Au", "Au", "Au", "Au", "Au", "Au", "Au", "Au", "Au", "Cu", "Au", "Cu", "Au", "Cu", "Au", "Cu", "Au", "Cu", "Au", "Au", "Au", "Au", "Au", "Au", "Au", "Au", "Au", "Au", "Au"], "cartesian_positions_angstrom": [[-0.319, 3.826, -13.849], [2.911, 6.264, -13.814], [0.133, 6.757, -13.864], [0.508, 9.495, -13.769], [-5.916, 4.627, -13.819], [-2.692, 7.11, -13.829], [-0.724, 0.992, -13.818], [-3.177, 4.295, -13.855], [-2.342, 9.853, -13.832], [-5.376, 7.459, -13.827], [-1.465, 5.48, -11.951], [1.254, 5.024, -11.921], [-1.886, 2.674, -11.836], [0.92, 2.22, -11.906], [-4.679, 3.071, -11.816], [1.667, 7.896, -11.734], [-1.115, 8.286, -11.785], [-3.547, 11.492, -11.709], [-4.22, 5.914, -11.664], [-3.963, 8.755, -11.62], [-2.202, 9.983, -9.954], [2.48, 6.032, -9.836], [-2.481, 6.039, -9.666], [-5.822, 5.979, -9.686], [-2.032, 3.9, -8.648], [2.024, 8.086, -8.645], [1.994, 4.035, -8.42], [-6.014, 3.928, -8.416], [-2.021, 8.063, -8.411], [0.124, 7.965, -7.129], [-0.143, 4.043, -7.128], [-3.899, 3.939, -7.1], [3.912, 8.042, -7.102], [-4.033, 8.022, -6.967], [0.016, 9.971, -5.671], [-4.004, 5.965, -5.664], [-4.016, 10.055, -5.641], [-0.011, 2.029, -5.685], [-0.005, 6.006, -5.666], [2.004, 6.011, -4.25], [-2.004, 2.004, -4.25], [-2.004, 6.011, -4.25], [-2.004, 10.018, -4.25], [-6.011, 6.011, -4.25], [2.004, 8.014, -2.834], [-2.004, 4.007, -2.834], [-2.004, 8.014, -2.834], [-6.011, 4.007, -2.834], [-6.011, 8.014, -2.834], [-4.007, 8.014, -1.417], [0.0, 0.0, -1.417], [0.0, 4.007, -1.417], [0.0, 8.014, -1.417], [-4.007, 4.007, -1.417], [-4.007, 10.018, 0.0], [0.0, 2.004, 0.0], [0.0, 6.011, 0.0], [0.0, 10.018, 0.0], [-4.007, 6.011, 0.0], [-2.004, 6.011, 1.417], [-2.004, 10.018, 1.417], [-6.011, 6.011, 1.417], [2.004, 6.011, 1.417], [-2.004, 2.004, 1.417], [-2.004, 8.014, 2.834], [-6.011, 4.007, 2.834], [-6.011, 8.014, 2.834], [2.004, 8.014, 2.834], [-2.004, 4.007, 2.834], [0.0, 4.007, 4.25], [0.0, 8.014, 4.25], [-4.007, 4.007, 4.25], [-4.007, 8.014, 4.25], [0.0, 0.0, 4.25], [0.046, 6.008, 5.673], [-0.049, 10.007, 5.653], [-3.963, 6.022, 5.655], [-4.063, 10.021, 5.674], [-0.003, 2.004, 5.665], [-5.975, 6.07, 7.028], [-2.045, 1.941, 7.028], [-2.075, 9.951, 7.066], [-1.939, 6.077, 7.07], [1.997, 6.013, 7.184], [-5.985, 4.006, 8.396], [-2.041, 4.004, 8.402], [-5.911, 7.967, 8.577], [-2.006, 8.015, 8.554], [1.88, 8.063, 8.578], [0.011, 0.366, 9.709], [-0.031, 3.613, 9.715], [-3.881, 7.36, 9.88], [-4.013, 3.981, 9.921], [-0.152, 8.702, 9.902], [-5.17, 5.671, 11.65], [-2.841, 2.312, 11.664], [0.008, 1.985, 11.698], [-1.594, 10.787, 11.728], [-2.42, 5.196, 11.751], [-2.014, 7.99, 11.748], [-4.369, 11.189, 11.958], [0.85, 7.541, 11.944], [0.359, 4.816, 11.954], [-4.869, 8.457, 11.951], [-6.694, 4.469, 13.798], [-1.303, 3.5, 13.796], [-0.44, 9.19, 13.834], [-3.587, 6.802, 13.838], [-4.004, 3.992, 13.778], [-0.85, 6.401, 13.832], [-1.595, 0.799, 13.851], [-3.167, 9.6, 13.832], [1.584, 3.162, 13.853], [1.998, 5.996, 13.948], [-4.385, 11.221, 15.864], [0.787, 7.594, 15.915], [-2.836, 2.373, 15.872], [-1.61, 10.805, 15.851], [-5.189, 5.604, 15.879], [-0.009, 1.983, 15.833], [0.381, 4.774, 15.871], [-2.404, 5.185, 15.838], [-2.009, 7.995, 15.903], [-4.796, 8.393, 15.913], [2.406, 8.8, 17.908], [2.018, 5.991, 17.914], [-4.008, 3.985, 17.904], [-0.43, 9.207, 17.922], [-6.421, 7.194, 17.883], [-6.815, 4.395, 17.886], [-0.809, 6.391, 17.929], [-1.216, 3.588, 17.88], [-3.205, 9.602, 17.924], [-3.578, 6.777, 17.92], [-4.396, 11.193, 19.952], [0.789, 7.583, 19.91], [-2.806, 2.39, 19.915], [-1.603, 10.804, 19.96], [-5.207, 5.6, 19.902], [-0.001, 1.99, 19.917], [0.396, 4.768, 19.925], [-2.398, 5.193, 19.955], [-2.015, 8.015, 20.005], [-4.815, 8.387, 19.958]]}}, {"contact_face": "(110)", "contact_strains_percent": [-0.1, -5.8], "area_angstrom2": 64.2, "formula": "Au44Cu17Se32Zn30", "electron_barrier_eV": 1.24, "hole_barrier_eV": 1.05, "interface_energy_J_per_m2": 0.9, "k_mesh": [6, 2, 1], "largest_force_eV_per_angstrom": 0.044, "relaxation_settled": true, "thickest_mixed_layer_angstrom": 0.1, "contact_atoms": 61, "contact_atoms_over_3.6_angstrom_from_the_semiconductors": 44, "structure_from_the_learned_potential": {"lattice_angstrom": [[4.007, 4.007, 0.0], [-8.015, 8.015, 0.0], [-2.64, -1.2, 38.157]], "species": ["Cu", "Au", "Cu", "Au", "Cu", "Au", "Au", "Au", "Au", "Au", "Au", "Au", "Au", "Cu", "Au", "Cu", "Cu", "Cu", "Se", "Se", "Se", "Se", "Zn", "Zn", "Zn", "Zn", "Se", "Se", "Se", "Se", "Zn", "Zn", "Zn", "Zn", "Se", "Se", "Se", "Se", "Zn", "Zn", "Zn", "Zn", "Se", "Se", "Se", "Se", "Zn", "Zn", "Zn", "Zn", "Se", "Se", "Se", "Se", "Zn", "Zn", "Zn", "Zn", "Se", "Se", "Se", "Se", "Zn", "Zn", "Zn", "Zn", "Se", "Se", "Se", "Se", "Zn", "Zn", "Zn", "Zn", "Se", "Se", "Se", "Se", "Zn", "Zn", "Cu", "Au", "Au", "Au", "Au", "Au", "Au", "Au", "Cu", "Cu", "Au", "Au", "Cu", "Au", "Au", "Au", "Au", "Au", "Au", "Cu", "Cu", "Cu", "Au", "Au", "Au", "Au", "Au", "Au", "Au", "Au", "Au", "Cu", "Cu", "Cu", "Au", "Au", "Au", "Au", "Au", "Au", "Au", "Au", "Au"], "cartesian_positions_angstrom": [[-1.38, 5.36, -16.315], [3.436, 4.527, -16.422], [1.409, 2.504, -16.409], [-2.009, 9.843, -16.436], [-3.979, 7.893, -16.386], [0.589, 7.22, -16.162], [-1.785, 7.647, -14.714], [-6.201, 8.1, -14.806], [-4.273, 10.134, -14.757], [-3.897, 5.831, -14.666], [1.778, 4.184, -14.296], [-0.024, 2.083, -14.203], [-1.821, 4.077, -14.111], [0.02, 5.972, -13.892], [-4.01, 8.041, -12.985], [3.951, 3.939, -12.719], [-4.052, 4.092, -12.638], [0.073, 3.957, -12.314], [-4.005, 10.034, -11.384], [-4.017, 6.039, -11.352], [0.007, 6.089, -11.34], [0.012, 1.873, -11.264], [-6.022, 6.022, -9.955], [-2.042, 6.03, -9.935], [-5.961, 9.994, -9.918], [2.017, 6.011, -9.892], [-2.002, 8.028, -8.514], [-1.999, 4.025, -8.508], [1.995, 3.993, -8.497], [-6.003, 7.999, -8.491], [0.001, -0.0, -7.086], [-0.0, 8.02, -7.092], [-3.998, 8.01, -7.084], [-0.001, 4.007, -7.077], [-0.003, 2.002, -5.665], [0.0, 6.017, -5.669], [-4.005, 6.009, -5.664], [-4.008, 10.016, -5.666], [-6.011, 6.011, -4.25], [2.004, 2.004, -4.25], [-2.004, 2.004, -4.25], [-2.004, 6.011, -4.25], [-6.011, 8.014, -2.834], [2.004, 4.007, -2.834], [-2.004, 4.007, -2.834], [-2.004, 8.014, -2.834], [0.0, 8.014, -1.417], [-4.007, 8.014, -1.417], [4.007, 4.007, -1.417], [0.0, 4.007, -1.417], [-4.007, 6.011, 0.0], [-4.007, 10.018, 0.0], [0.0, 2.004, 0.0], [0.0, 6.011, 0.0], [-2.004, 2.004, 1.417], [-2.004, 6.011, 1.417], [-2.004, 10.018, 1.417], [2.004, 2.004, 1.417], [-2.004, 4.007, 2.834], [-2.004, 8.014, 2.834], [-6.011, 8.014, 2.834], [2.004, 4.007, 2.834], [4.007, 4.007, 4.25], [0.0, 4.007, 4.25], [0.0, 8.014, 4.25], [-4.007, 8.014, 4.25], [0.002, 1.999, 5.654], [-0.003, 6.003, 5.669], [-4.039, 6.025, 5.693], [-3.991, 10.018, 5.669], [2.013, 5.912, 7.063], [-2.018, 6.041, 7.055], [-6.0, 9.991, 7.078], [-6.039, 6.094, 7.165], [-2.002, 3.968, 8.395], [-6.12, 8.096, 8.595], [2.16, 3.94, 8.535], [-2.026, 8.034, 8.505], [0.142, 3.747, 9.719], [-3.982, 4.008, 9.916], [-4.137, 8.343, 9.771], [0.974, 1.089, 10.944], [-4.157, 6.26, 11.384], [3.141, 2.857, 10.957], [-2.236, 8.248, 11.443], [0.216, 5.774, 11.383], [-1.714, 3.802, 11.453], [-6.663, 6.745, 12.63], [-4.698, 8.748, 12.526], [0.77, 3.256, 12.477], [2.738, 5.264, 12.566], [0.026, 8.02, 13.053], [-1.984, 6.02, 12.999], [3.03, 3.019, 14.168], [1.043, 1.028, 14.146], [-2.393, 8.452, 14.344], [-4.418, 6.47, 14.332], [0.484, 5.55, 14.295], [-1.553, 3.555, 14.331], [0.054, 8.001, 15.807], [-2.713, 10.778, 15.816], [2.767, 5.286, 15.813], [-1.944, 5.995, 15.733], [-4.709, 8.77, 15.83], [0.754, 3.275, 15.806], [0.386, 5.653, 17.29], [-1.61, 3.66, 17.293], [-2.283, 8.335, 17.262], [-4.278, 6.338, 17.26], [3.022, 3.052, 17.354], [1.005, 1.028, 17.363], [-1.921, 5.987, 18.793], [-4.604, 8.659, 18.78], [0.646, 3.406, 18.898], [0.065, 7.986, 18.789], [-2.596, 10.66, 18.776], [2.643, 5.4, 18.908], [-1.669, 3.734, 20.452], [0.303, 5.77, 20.488], [-4.25, 6.324, 20.251], [-2.257, 8.318, 20.308], [1.045, 0.986, 20.276], [3.087, 2.978, 20.258]]}, "structure_relaxed_in_r2scan": {"lattice_angstrom": [[4.007, 4.007, 0.0], [-8.015, 8.015, 0.0], [-2.654, -1.205, 38.095]], "species": ["Cu", "Au", "Cu", "Au", "Cu", "Au", "Au", "Au", "Au", "Au", "Au", "Au", "Au", "Cu", "Au", "Cu", "Cu", "Cu", "Se", "Se", "Se", "Se", "Zn", "Zn", "Zn", "Zn", "Se", "Se", "Se", "Se", "Zn", "Zn", "Zn", "Zn", "Se", "Se", "Se", "Se", "Zn", "Zn", "Zn", "Zn", "Se", "Se", "Se", "Se", "Zn", "Zn", "Zn", "Zn", "Se", "Se", "Se", "Se", "Zn", "Zn", "Zn", "Zn", "Se", "Se", "Se", "Se", "Zn", "Zn", "Zn", "Zn", "Se", "Se", "Se", "Se", "Zn", "Zn", "Zn", "Zn", "Se", "Se", "Se", "Se", "Zn", "Zn", "Cu", "Au", "Au", "Au", "Au", "Au", "Au", "Au", "Cu", "Cu", "Au", "Au", "Cu", "Au", "Au", "Au", "Au", "Au", "Au", "Cu", "Cu", "Cu", "Au", "Au", "Au", "Au", "Au", "Au", "Au", "Au", "Au", "Cu", "Cu", "Cu", "Au", "Au", "Au", "Au", "Au", "Au", "Au", "Au", "Au"], "cartesian_positions_angstrom": [[-1.375, 5.363, -16.243], [3.425, 4.521, -16.395], [1.396, 2.513, -16.355], [-2.001, 9.831, -16.405], [-3.968, 7.9, -16.353], [0.612, 7.261, -16.095], [-1.777, 7.651, -14.666], [-6.224, 8.09, -14.797], [-4.31, 10.142, -14.789], [-3.848, 5.812, -14.715], [1.782, 4.155, -14.239], [-0.053, 2.066, -14.19], [-1.804, 4.106, -14.021], [0.066, 5.993, -13.87], [-4.043, 8.028, -13.033], [3.974, 3.918, -12.739], [-4.064, 4.126, -12.652], [0.104, 3.947, -12.282], [-3.996, 10.018, -11.388], [-4.037, 6.052, -11.343], [-0.011, 6.099, -11.351], [0.011, 1.859, -11.259], [-6.031, 6.016, -9.951], [-2.054, 6.03, -9.947], [-5.951, 9.989, -9.933], [2.004, 6.009, -9.908], [-2.003, 8.022, -8.512], [-2.006, 4.021, -8.521], [1.992, 3.99, -8.512], [-6.009, 8.0, -8.494], [-0.006, 0.001, -7.093], [-0.002, 8.017, -7.096], [-4.003, 8.008, -7.087], [-0.006, 4.004, -7.089], [-0.004, 2.002, -5.669], [0.0, 6.013, -5.674], [-4.005, 6.006, -5.666], [-4.008, 10.017, -5.67], [-6.011, 6.011, -4.25], [2.004, 2.004, -4.25], [-2.004, 2.004, -4.25], [-2.004, 6.011, -4.25], [-6.011, 8.014, -2.834], [2.004, 4.007, -2.834], [-2.004, 4.007, -2.834], [-2.004, 8.014, -2.834], [0.0, 8.014, -1.417], [-4.007, 8.014, -1.417], [4.007, 4.007, -1.417], [0.0, 4.007, -1.417], [-4.007, 6.011, 0.0], [-4.007, 10.018, 0.0], [0.0, 2.004, 0.0], [0.0, 6.011, 0.0], [-2.004, 2.004, 1.417], [-2.004, 6.011, 1.417], [-2.004, 10.018, 1.417], [2.004, 2.004, 1.417], [-2.004, 4.007, 2.834], [-2.004, 8.014, 2.834], [-6.011, 8.014, 2.834], [2.004, 4.007, 2.834], [4.007, 4.007, 4.25], [0.0, 4.007, 4.25], [0.0, 8.014, 4.25], [-4.007, 8.014, 4.25], [0.011, 1.996, 5.655], [-0.003, 6.002, 5.671], [-4.042, 6.023, 5.691], [-3.995, 10.02, 5.668], [2.017, 5.901, 7.064], [-2.022, 6.04, 7.065], [-5.998, 9.989, 7.087], [-6.038, 6.092, 7.161], [-1.987, 3.954, 8.387], [-6.12, 8.094, 8.596], [2.168, 3.929, 8.539], [-2.043, 8.044, 8.512], [0.149, 3.799, 9.757], [-3.968, 4.002, 9.881], [-4.151, 8.36, 9.82], [1.034, 1.05, 10.959], [-4.141, 6.231, 11.376], [3.129, 2.884, 10.946], [-2.183, 8.186, 11.434], [0.19, 5.814, 11.404], [-1.749, 3.841, 11.459], [-6.656, 6.711, 12.561], [-4.66, 8.73, 12.489], [0.753, 3.269, 12.447], [2.749, 5.283, 12.514], [0.029, 8.041, 13.108], [-1.999, 6.029, 13.029], [3.044, 3.009, 14.101], [1.069, 1.008, 14.09], [-2.422, 8.475, 14.334], [-4.447, 6.503, 14.334], [0.504, 5.543, 14.286], [-1.53, 3.547, 14.326], [0.06, 7.997, 15.799], [-2.74, 10.791, 15.814], [2.796, 5.26, 15.771], [-1.94, 5.993, 15.717], [-4.711, 8.802, 15.852], [0.782, 3.258, 15.773], [0.401, 5.638, 17.267], [-1.588, 3.646, 17.275], [-2.28, 8.328, 17.252], [-4.266, 6.331, 17.249], [3.002, 3.074, 17.382], [0.987, 1.039, 17.353], [-1.906, 5.976, 18.793], [-4.605, 8.651, 18.773], [0.633, 3.411, 18.914], [0.082, 7.97, 18.753], [-2.586, 10.661, 18.75], [2.634, 5.422, 18.929], [-1.703, 3.755, 20.491], [0.296, 5.774, 20.495], [-4.24, 6.303, 20.241], [-2.243, 8.306, 20.273], [1.045, 0.98, 20.251], [3.095, 2.976, 20.258]]}}], "notes_on_the_results": {"notes": ["the search could add or remove atoms at the chemical potentials given, as if from a reservoir, and the interface energy includes what that gained; had the two crystals been their only source, with pure elements left over, the same cells would give 1.05 J/m², or less if those elements reacted in turn", "the calculated gap is 0.2 to 0.4 eV narrower than the measured one"]}, "run_times": ["structure search with the learned potential PET-MAD, 3 runs (123 to 144 atoms): 408 to 523 s each on 16 vCPUs (AMD EPYC, Intel Xeon).", "r²SCAN relaxation in our DFT code, 3 runs (123 to 144 atoms): 160 to 252 s each on 16 vCPUs (AMD EPYC, Intel Xeon).", "r²SCAN single point in our DFT code (124 atoms): 1,251 s on 16 vCPUs (AMD EPYC).", "r²SCAN single point in our DFT code (144 atoms): 230 s on 60 vCPUs (Intel Xeon).", "r²SCAN single point in our DFT code (123 atoms): 320 s on 16 vCPUs (Intel Xeon)."]}